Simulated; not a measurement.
{"formula": "CsBa2Ni2H11", "space_group": "I4/mmm", "property": "Bader charges", "method": {"name": "r²SCAN, with Bader's analysis of the density", "program": "our DFT code", "known_error": "In our tests on over 100 crystals, our DFT code's and VASP's mean charges of an element differed by 0.01 e in the median, and by about 0.3 e at most, in perchlorates, where our DFT code's match a calculation with all the electrons."}, "notes": ["Sites are numbered by element in the order of the structure's list, and are given only where an element's atoms differ by 0.05 e or more.", "A Bader charge is not an oxidation state: in a salt it's usually smaller, and in an alloy it also counts how the atoms share the space.", "Our own script averages the atoms' charges, and gives any maximum of the density on a bond between two like atoms of a non-metal or metalloid to those atoms."], "caution": "The crystal's structure or ground state is in some doubt; see the notes after the results.", "values": {"mean_charges_e": {"Cs": 0.8, "Ba": 1.46, "Ni": 0.38, "H": -0.41}, "charges_of_unlike_sites_e": {"H1": -0.13, "H2": -0.56, "H3": -0.4}, "mean_basin_volumes_Å3": {"Cs": 38.1, "Ba": 26.6, "Ni": 12.2, "H": 9.5}}, "structure": {"cell": {"a": 5.717, "c": 13.618}, "sites": [["Cs", "2a", 0, 0, 0], ["Ba", "4d", 0, 0.5, 0.25], ["Ni", "4e", 0, 0, 0.377], ["H", "2b", 0, 0, 0.5], ["H", "4e", 0, 0, 0.2506], ["H", "16m", 0.1875, 0.1875, 0.3826]], "relaxed_in": "r²SCAN", "starting_structure": "a calculated one, made by putting other elements into a structure from the Materials Project or the Crystallography Open Database and relaxing it with the learned potential PET-OMat"}, "ground_state": {"method": "r²SCAN", "program": "our DFT code", "energy_above_hull_meV_per_atom": 22, "magnetic_order": "none"}, "notes_on_the_results": {"notes": ["The remaining notes are on the crystal's structure and ground state.", "In r²SCAN, a gap as narrow as this crystal's is often half the real one, or less."]}, "run_times": {"this_property": ["Our DFT code, r²SCAN single point with Bader charges (16 atoms, 200 k-points): 36 s on 4 vCPUs (Intel Xeon)."]}}